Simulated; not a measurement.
{"formula": "TbPo", "space_group": "Fm-3m", "property": "relaxed structure and formation energy", "method": {"name": "r²SCAN+rVV10", "program": "our DFT code", "known_error": "On compounds with a large volume per atom in our tests, it missed measured formation enthalpies by 0.06 eV per atom and volumes by 1.7% on average."}, "notes": ["DFT took every step of the relaxation. No distortion of lower symmetry was looked for, except any that an order of spins or orbitals brings, so the crystal may be unstable against one.", "The values with spin–orbit coupling rest on a further run, with no atom moved. All the others leave it out. In our tests on six compounds, our DFT code and VASP differed by 0.01 eV per atom on average in the coupling's effect on the formation energy. The coupling's change in the states at the Fermi level is from a coarse mesh of k-points, which in our tests left it up to 0.06 per eV per atom off.", "The hull is built from a list of measured and predicted phases of these elements, in the same method. Most of those were relaxed by a learned potential and then loosely by DFT, which in a few left the potential's cell as it was.", "The density takes Po's mass number as 209.", "The states at the Fermi level are averaged over about 0.1 eV.", "A real form can lie above another if it is made at high pressure or temperature. DFT can also misrank two forms, as r²SCAN puts rutile above anatase, and hcp Co above bcc.", "Nearly all the compounds of Po from which the hull is built are copies of like elements' compounds, so a missing competing phase is likelier than usual.", "Tb is calculated as trivalent, with its 4f electrons held in the core, so their moment and levels are left out. Its PAW file is pslibrary's, regenerated with an added f projector that was set by agreement with VASP.", "Polonium has no stable isotope, so this crystal is radioactive.", "Its values with spin–orbit coupling are our DFT code's without it, plus the changes that VASP finds in r²SCAN, since our DFT code can't add it with our PAW files that hold 4f electrons in the core."], "values": {"formation_energy_eV_per_atom": -1.159, "energy_above_hull_meV_per_atom": 66, "band_gap_eV": 0.0, "states_at_fermi_level_per_eV_per_atom": 0.63, "unenhanced_sommerfeld_coefficient_mJ_per_K2_per_mol_of_atoms": 1.48, "density_g_per_cm3": 9.79, "volume_Å3_per_atom": 31.21, "magnetic_order_without_4f_moments": "none", "formation_energy_with_spin_orbit_eV_per_atom": -1.041, "band_gap_with_spin_orbit_eV": 0.0, "states_at_fermi_level_with_spin_orbit_per_eV_per_atom": 0.64, "dimensions_of_bonding": 3, "is_polar": false, "nearest_neighbours_Å": {"Tb–Po": 3.15}, "neighbours": {"Tb": "6 Po at 3.15 Å [octahedron]", "Po": "6 Tb at 3.15 Å [octahedron]"}, "lowest_mixture_of_other_formulas": [{"formula": "Tb5Po6", "space_group": "C2/m", "share_of_atoms": 0.688, "formation_energy_eV_per_atom": -1.305, "structure_is_by_analogy": true}, {"formula": "Tb3Po2", "space_group": "Pnma", "share_of_atoms": 0.312, "formation_energy_eV_per_atom": -0.983, "structure_is_by_analogy": true}], "energy_above_that_mixture_meV_per_atom": 45}, "measured": ["Measured at an unlisted temperature: a = 6.254 Å (Kershner et al., Journal of Inorganic and Nuclear Chemistry 28, 1581, 1966; COD 4031183). The relaxed volume is 2.1% larger.", "Measured: volume 30.58 Å³/atom (diffraction)."], "structure": {"cell": {"a": 6.297}, "sites": [["Tb", "4a", 0, 0, 0], ["Po", "4b", 0.5, 0.5, 0.5]], "relaxed_in": "r²SCAN+rVV10", "before_relaxation": {"source": "a measured one from the Crystallography Open Database", "space_group": "Fm-3m", "cell": {"a": 6.254}, "sites": [["Tb", "4a", 0, 0, 0], ["Po", "4b", 0.5, 0.5, 0.5]]}}, "notes_on_the_results": {"notes": ["The formation energy is relative to hcp Tb (with weak ferromagnetic 5d moments in r²SCAN+rVV10; another order or stacking of that metal may lie slightly lower) and simple cubic Po.", "The crystal lies 66 meV per atom above another structure of this formula, one built by analogy with a form of TbTe, in space group P-6m2. That structure has a formation energy of −1.225 eV per atom and 31.4 Å³ per atom, and is listed with 2 atoms in its primitive cell. On its own mesh of k-points, that structure's gap is zero in r²SCAN+rVV10 (a full calculation may find another magnetic order, and a gap that differs by about 1 eV).", "The relaxed crystal is itself among the listed phases, and the Materials Project or the COD lists a sample in its space group.", "Formation energies here have false steps from one lanthanide to the next. The energy above the hull mostly cancels these steps. These calculations overstate the lanthanides' contraction. In our r²SCAN tests against measured cells, insulators' volumes were typically 2% too large with Pr or Nd and 1 to 2% too small with Dy to Tm, against 0.5% too large with Y, La or Lu.", "No lower state came from starting with parallel or opposed spins.", "In r²SCAN+rVV10 the crystal came out without moments, but a metal with much Tb can have a lower state with weak 5d moments, as the element has. Its formation energy, and any height above the hull, would then be slightly too high."]}, "run_times": {"relaxation_and_ground_state": ["Our DFT code, r²SCAN+rVV10 single point, 7 runs: from 4 s (2 atoms, 1,024 k-points, light settings) to 24 s (4 atoms, 512 k-points, spin-polarised, light settings) on 4 vCPUs (AMD EPYC), summing to 79 s.", "Our DFT code, r²SCAN+rVV10 relaxation, 2 runs (2 atoms): 16 s (15×15×15 k-mesh, 4 steps) and 32 s (11×11×11 k-mesh, 8 steps) on 4 vCPUs (AMD EPYC).", "Our DFT code, r²SCAN+rVV10 single point with band energies (2 atoms, 9×9×9 k-mesh, bands at 132 k-points): 6 s on 4 vCPUs (AMD EPYC)."]}}